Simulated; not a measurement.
{"formula": "K2ZnSn2Se6", "space_group": "P4/ncc", "property": "band gap", "method": {"name": "HSE06, without phonons or spin–orbit coupling, but for the values that name the coupling", "program": "dft", "known_error": "In our tests on 150 semiconductors to which it gave 1 to 4 eV, HSE06 missed the measured gap by 0.3 eV on average, and was up to about 1 eV too narrow in ionic ones."}, "notes": ["HSE06's band edges were sought on its k-mesh, at points where the ground state's bands lie at or near their edges, and where its own levels pointed to a narrower gap. So a place that symmetry doesn't fix is usually taken from those bands, and is only rough.", "The change that spin–orbit coupling makes to the gap is from HSE06 made self-consistent with it.", "In our tests on 16 gaps under 4 eV, HSE06 with the coupling was 0.2 eV narrower than measured on average, and it can be 1 eV narrower in an ionic crystal.", "Coordinates of k are in the reciprocal axes of the conventional cell."], "values": {"band_gap_eV": 2.48, "gap_type": "indirect", "valence_top_at": "near k = (0.23, 0.23, 0)", "conduction_bottom_at": "Γ", "least_direct_gap_eV": 2.54, "least_direct_gap_at": "Γ", "band_gap_with_spin_orbit_eV": 2.42, "gap_type_with_spin_orbit": "direct, or nearly so", "least_direct_gap_with_spin_orbit_eV": 2.42}, "measured": ["Measured on K2ZnSn2Se6 (tetragonal): band gap 1.71 eV."], "structure": {"origin_choice": 2, "cell": {"a": 8.144, "c": 19.582}, "sites": [["K", "4c", 0.25, 0.25, 0.0242], ["K", "4c", 0.25, 0.25, 0.324], ["Zn", "4b", 0.75, 0.25, 0], ["Sn", "8e", 0.75, 0.25, 0.1613], ["Se", "8f", 0.0838, 0.9162, 0.25], ["Se", "16g", 0.0701, 0.5924, 0.0806]], "relaxed_in": "r²SCAN+rVV10", "starting_structure": "a measured one from the Crystallography Open Database"}, "ground_state": {"method": "r²SCAN+rVV10", "program": "dft", "energy_above_hull_meV_per_atom": 0, "band_gap_eV": 1.88, "band_gap_with_spin_orbit_eV": 1.83, "magnetic_order": "none"}, "notes_on_the_results": {"notes": ["At their nearest, the two edges' k-points lie 0.25 Å⁻¹ apart."]}, "run_times": {"this_property": ["HSE06 single point with band energies (44 atoms, 4 k-points, bands at 5 k-points): 2.2 min on 32 vCPUs (Intel Xeon).", "HSE06 single point with band energies (44 atoms, 4 k-points, bands at 1 k-point): 96 s on 32 vCPUs (Intel Xeon).", "HSE06+SOC single point with band energies (44 atoms, 4 k-points, bands at 1 k-point): 6.3 min on 32 vCPUs (Intel Xeon).", "Together these used 5.4 vCPU-hours."]}}